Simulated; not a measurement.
{"formula": "LiGdSe2", "space_group": "R-3m", "property": "lattice thermal conductivity", "of": {"temperature_K": 300}, "method": {"name": "the phonons' Boltzmann equation with three-phonon, four-phonon and isotope scattering but none by spins, and wave-like tunnelling between branches, on forces from r²SCAN", "program": "The DFT code, phono3py 4.13 and FourPhonon 1.3, with our own scripts for the force constants", "known_error": "In our tests near 300 K, some in PBEsol, crystals that were too anharmonic for this method or had imaginary modes came out at 0.3 to 4 times the measured value."}, "notes": ["The crystal is taken as perfectly ordered, and any mixing of its elements on one kind of site, as in a solid solution, would usually lower the conductivity, and greatly if their masses differ widely.", "Wavevectors q are in the reciprocal axes of the conventional cell.", "The remaining notes are on the crystal's structure and ground state.", "The gap in r²SCAN is typically 20 to 30% too narrow, by our tests.", "r²SCAN can choose the wrong magnetic order, or give one to a crystal that really has none."], "caution": "Some of these results are doubtful; see the notes after them.", "structure": {"cell": {"a": 4.107, "c": 19.494}, "sites": [["Li", "3a", 0, 0, 0], ["Gd", "3b", 0, 0, 0.5], ["Se", "6c", 0, 0, 0.2511]], "relaxed_in": "r²SCAN", "starting_structure": "a calculated one from the Materials Project"}, "values": {"conductivity_W_per_m_K": null}, "ground_state": {"method": "r²SCAN", "program": "dft", "energy_above_hull_meV_per_atom": 0, "magnetic_order": "antiferromagnetic"}, "notes_on_the_results": {"notes": ["The conductivity isn't settled, since at 300 K the calculated widths of its phonons are on average 13.9% of their frequencies, and we trust this perturbation theory only up to 8%. Without four-phonon scattering, whose calculated rates are unsure once they are so high, the mean width would be 3.7%. The fitted force constants give no imaginary phonon.", "The solution itself came to 1.40 W/(m K), as a mean over directions. That and the figures below may be far off, and count as no values. In our tests, crystals that were too anharmonic mostly came out at 0.4 to 0.9 times their measured conductivities, but CuI at 4 times. The force constants were fitted to the forces in 40 randomly displaced supercells, with Born charges found by perturbation theory with PBEsol, on the crystal as relaxed in that.", "By direction, the solution came to 1.75 W/(m K) in the plane of a and b, and 0.71 along c.", "The forces are those of the antiferromagnetic state that was calculated, at 0 K. Its spins then have less symmetry than the crystal, so the fit averages the force constants over their domains, and misses the harmonic forces by 1.1%. Heat that the spins carry is left out, and so is their scattering of phonons. That scattering would lower the lattice's part, above all where the spins are disordered. In our test at 300 K, MnF₂, MnO and MnTe, and NiO and Fe₂O₃ with a U, came out at 0.7 to 1.4 times their measured conductivities, but Cr₂O₃ at 3.4 times.", "The heat capacity is 1.68 MJ/(m³ K). In displacements as large as classical thermal motion's, the cubic forces are 20% of the harmonic ones. The strongest bonds set that figure, which says little of a loosely held atom. Over all the modes, most of which carry little heat, the phonons' widths are on average 13.9% of their frequencies, and would be 3.7% without four-phonon scattering. Four-phonon collisions make 22% of the scattering of those that carry the heat.", "Half of the heat is carried by phonons below 54 cm⁻¹, and nine tenths below 95, in a spectrum that reaches 297. Half is carried by free paths of over 8.1 nm, in modes that hold 2.6% of the heat capacity. Half is carried by phonons that are faster than 2.0 km/s, and half by those that live longer than 4.1 ps. These medians follow whichever modes still carry the heat, so more scattering can raise them. Those figures are of the mean over directions. In the worst one, half of the heat is carried by modes that hold 0.32% of the heat capacity, and the carriers' velocities have a median component that way of 1.4 km/s, and their lifetimes a median of 7.9 ps. In the best, those are 1.7%, 1.6 km/s and 3.9 ps.", "By frequency, in steps of 20 cm⁻¹ from zero, the shares of the heat are 13, 19, 26, 22, 12, 1, 2 and 1%, with 4% above 160. By branch, counted from the lowest at each wavevector, the first 6 carry 13, 44, 36, 1, 1 and 1%, and the other 6 together 5%.", "These are the 8 modes with the largest shares of the heat on this mesh of 3,249 wavevectors, each with its number of equivalent wavevectors, its frequency, speed and lifetime, and their joint share: branch 3 at q = (1/19, 0, 0), ×6, 20 cm⁻¹, 4.0 km/s, 24 ps, 4.1%; branch 1 at q = (1/19, 0, 1/3), ×6, 16 cm⁻¹, 2.1 km/s, 43 ps, 2.0%; branch 2 at q = (1/19, 0, 0), ×6, 12 cm⁻¹, 2.4 km/s, 28 ps, 1.7%; branch 2 at q = (0, 1/19, 1/3), ×6, 16 cm⁻¹, 2.2 km/s, 30 ps, 1.5%; branch 2 at q = (1/19, 0, 1/3), ×6, 17 cm⁻¹, 2.2 km/s, 27 ps, 1.4%; branch 2 at q = (2/19, 0, 1/3), ×6, 26 cm⁻¹, 2.2 km/s, 36 ps, 1.3%; branch 2 at q = (1/19, 1/19, 2/3), ×12, 31 cm⁻¹, 2.0 km/s, 22 ps, 1.3%; branch 2 at q = (1/19, 1/19, 0), ×6, 21 cm⁻¹, 2.4 km/s, 24 ps, 1.2%. The modes nearest Γ also stand for the longer waves that the mesh misses, so their shares, and those of the lowest frequencies, depend on the mesh. The four-phonon rates are sampled at random, so the lifetime and share of a mode that is scattered mostly that way can be far off.", "It would be 35% higher without four-phonon scattering, 1% higher with one isotope of each element, and the same by relaxation times. Tunnelling between modes gives 11% of it, or 0.15 W/(m K), which is left out of the shares of the heat above. Our own correction for the longest sound waves, which phono3py's mesh samples poorly, gives 5% of the conductivity. In grains of 100 nm, whose walls scatter every phonon, it is 1.22 W/(m K), or 87% as much. That includes 0.15 W/(m K) of tunnelling, which was calculated again with the walls' scattering added to the modes' widths. Of the heat in those grains, tunnelling aside, half is carried below 59 cm⁻¹ and nine tenths below 99, and the lowest three branches carry 92%. With tunnelling, the conductivity within such a grain is 1.53 W/(m K) along a, 1.53 along b and 0.60 along c. Tunnelling isn't calculated again for the mean values without four-phonon scattering and with one isotope of each element, but is held at 0.15 W/(m K).", "By the fitted force constants, the lowest optical mode at Γ is 117 cm⁻¹, moving the atoms mostly perpendicular to c, with 45% of its kinetic energy on Gd, 33% on Se and 22% on Li; and the lowest mode of the waves that double the cell, at q = (0, 0, 3/2), is 31 cm⁻¹, moving the atoms mostly perpendicular to c, with 57% of its kinetic energy on Gd and 43% on Se. Under 40 cm⁻¹ the fit can be off by tens of cm⁻¹, and can hide a weak instability. A mode can be low because its atoms are heavy, so these shares needn't show which atom is held most loosely.", "At 300 K its phonons are strongly damped. Heat then also shifts their frequencies, which is left out, and can change the value by a third or more.", "A separate calculation of its harmonic spectrum, by frozen waves, found no imaginary mode at its own wavevectors.", "The remaining notes are on the crystal's structure and ground state.", "Learned potentials relaxed some other structures of this formula and put them higher, and DFT didn't calculate them, so one may still be lower."]}, "run_times": {"this_property": ["Drawing of randomly displaced supercells: 1 s on 4 vCPUs (AMD EPYC).", "r²SCAN single point, 44 runs (spin-polarised): from 21 s (48 atoms, 4 k-points) to 2.8 min (80 atoms, 12 k-points) on 16 vCPUs (AMD EPYC), summing to 50 min.", "PBEsol single point (16 atoms, 30 k-points, spin-polarised): 13 s on 4 vCPUs (AMD EPYC).", "PBEsol single point (16 atoms, 120 k-points, spin-polarised): 13 s on 16 vCPUs (AMD EPYC).", "PBEsol relaxation (16 atoms, 30 k-points, spin-polarised, 6 steps): 13 s on 16 vCPUs (AMD EPYC).", "PBEsol single point with band energies, 4 runs (16 atoms, 120 k-points, spin-polarised): from 13 s (bands at 15 k-points) to 29 s (bands at 77 k-points) on 16 vCPUs (AMD EPYC), summing to 73 s.", "PBEsol DFPT permittivity and Born charges with their ground state (16 atoms, 72 k-points, 288-point k-mesh for the field's response in a reduced basis, spin-polarised): 8.0 min on 16 vCPUs (AMD EPYC).", "phono3py and FourPhonon, phonon Boltzmann transport with three-phonon scattering and randomly sampled four-phonon processes, after a fit of force constants to given forces (4 atoms, 3,249 three-phonon q-points): 2.4 min on 16 vCPUs (AMD EPYC).", "Together these used 17 vCPU-hours."]}}